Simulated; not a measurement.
{"formula": "CrB", "space_group": "Cmcm", "property": "magnetic ordering temperature, exchange couplings and magnons", "method": {"name": "r²SCAN linear response, with a classical Monte Carlo", "program": "The DFT code and UppASD 6.0.2"}, "notes": ["The spins are turned slightly, with all the electrons free to relax, and the energy is mapped on E = −Σ J e·e over pairs of unit vectors, so a positive J favours parallel spins.", "The model leaves out anisotropy, which can hold a collinear order against a small gain.", "The Curie–Weiss temperature is much rougher than an ordering temperature, and can have the wrong sign where couplings compete.", "A coupling's neighbours are the number of such pairs that an atom of its first site has, on average.", "The remaining notes are on the crystal's structure and ground state.", "A real form can lie above another if it is made at high pressure or temperature. DFT can also misrank two forms, as r²SCAN puts rutile above anatase, and hcp Co above bcc.", "r²SCAN puts the magnetic metals Cr, Fe and Co too low in energy beside many of their compounds, so one that has been made can seem unstable, most of all where that element is among its competing phases."], "caution": "Some of these results are doubtful; see the notes after them.", "structure": {"cell": {"a": 2.905, "b": 7.815, "c": 2.912}, "sites": [["Cr", "4c", 0, 0.1453, 0.25], ["B", "4c", 0, 0.4351, 0.25]], "relaxed_in": "r²SCAN", "starting_structure": "a measured one from the Crystallography Open Database"}, "values": {"neel_temperature_K": null, "mean_field_temperature_K": null, "curie_weiss_temperature_K": -164, "model_keeps_the_order": false, "magnon_bandwidth_meV": null, "mean_spins_with_what_they_induce_μB": {"Cr": 0.59}, "chief_couplings": [{"pair": "Cr–Cr", "distance_Å": 2.63, "neighbours": 2, "spins": "parallel", "J_meV": -4.5}, {"pair": "Cr–Cr", "distance_Å": 2.63, "neighbours": 2, "spins": "opposed", "J_meV": -2.2}, {"pair": "Cr–Cr", "distance_Å": 2.7, "neighbours": 1, "spins": "opposed", "J_meV": 3.4}, {"pair": "Cr–Cr", "distance_Å": 2.7, "neighbours": 1, "spins": "parallel", "J_meV": -1.5}, {"pair": "Cr–Cr", "distance_Å": 2.91, "neighbours": 2, "spins": "opposed", "J_meV": -11.6}, {"pair": "Cr–Cr", "distance_Å": 2.91, "neighbours": 2, "spins": "parallel", "J_meV": -3.4}, {"pair": "Cr–Cr", "distance_Å": 3.96, "neighbours": 2, "spins": "parallel", "J_meV": 1.5}, {"pair": "Cr–Cr", "distance_Å": 3.96, "neighbours": 2, "spins": "opposed", "J_meV": 0.4}, {"pair": "Cr–Cr", "distance_Å": 4.11, "neighbours": 4, "spins": "opposed", "J_meV": -1.1}, {"pair": "Cr–Cr", "distance_Å": 4.17, "neighbours": 4, "spins": "parallel", "J_meV": 2.8}, {"pair": "Cr–Cr", "distance_Å": 4.88, "neighbours": 4, "spins": "half opposed", "J_meV": -1.7}, {"pair": "Cr–Cr", "distance_Å": 4.88, "neighbours": 2, "spins": "parallel", "J_meV": -0.8}, {"pair": "Cr–Cr", "distance_Å": 4.88, "neighbours": 2, "spins": "opposed", "J_meV": -0.1}, {"pair": "Cr–Cr", "distance_Å": 5.09, "neighbours": 4, "spins": "opposed", "J_meV": -1.6}, {"pair": "Cr–Cr", "distance_Å": 5.09, "neighbours": 4, "spins": "opposed", "J_meV": -1.0}, {"pair": "Cr–Cr", "distance_Å": 7.06, "neighbours": 1, "spins": "opposed", "J_meV": 1.7}, {"pair": "Cr–Cr", "distance_Å": 7.06, "neighbours": 1, "spins": "parallel", "J_meV": 1.0}]}, "ground_state": {"method": "r²SCAN", "program": "dft", "energy_above_hull_meV_per_atom": 7, "magnetic_order": "antiferromagnetic"}, "notes_on_the_results": {"notes": ["The state that began with all its spins parallel has lost its moments, and lies 7.7 meV per spin above this order in r²SCAN, which is far less than parallel spins do in the model. So its spins don't follow the model, and none of these values can be relied on.", "In this calculation it is a metal.", "All of one atom's couplings add up to: Cr +33.8 meV. In such a sum each counts as positive where it favours this order. The model fades them out between 12 and 24 Å, and each sum is of the faded ones, though the chief couplings are given whole. Pairs that the crystal's symmetry relates have different couplings in this order, which no Heisenberg model on a rigid lattice would give. The couplings are therefore averaged, and then add up to: Cr +41.7 meV. In the model, parallel spins lie 42 meV per spin above this order, with the structure held.", "Cooled in UppASD, the model ends in a spiral or canted state, 3.8 meV per spin below this order. That gain is 15.3% of the cooled state's energy. In that state the Cr–Cr pairs at 2.63 Å that are opposed in this order have a mean cosine of +0.66, and the Cr–Cr pairs at 2.63 Å that are parallel in this order have a mean cosine of −0.65. That is for the averaged couplings. With those that were calculated, a small turn lowers this order's energy markedly, so a canted state or another order may lie lower.", "In a classical Monte Carlo (UppASD) the cooled state orders at 138 K, against 190 K in mean field. Since that state isn't the collinear order that was calculated, neither of its temperatures is given as a value. Couplings from small turns may not hold so far from the calculated order, so they suggest only that turning some spins would lower it. Moments this small change their size as they turn, which the model leaves out, so the temperatures may be wrong by a factor of two or more.", "The response is on a k-mesh of 1,875 points, with a smearing of 0.1 eV.", "A metal's distant couplings converge slowly. In our test on 142 metals of up to 16 atoms, by the force theorem, a k-mesh 1.5 times as fine, with the couplings faded out by 36 Å, changed the mean-field temperature by a median 1%. It changed those stiffnesses and magnon speeds that we would give as values by a median 3%, and one in ten by over 14%, and it reversed the order's stability against small turns in 9 of the metals.", "The remaining notes are on the crystal's structure and ground state.", "The crystal lies 7 meV per atom above another structure of this formula, one from the Materials Project in space group I4_1/amd.", "DFT often gives a metal weak moments that the real one lacks, so this one's may not be real."]}, "run_times": {"this_property": ["r²SCAN single point (8 atoms, 240 k-points, spin-polarised, light settings): 8 s on 4 vCPUs (AMD EPYC).", "r²SCAN single point with exchange couplings (8 atoms, 1,875 k-points, spin-polarised): 51 min on 8 vCPUs (Intel Xeon).", "UppASD, classical Heisenberg Monte Carlo temperature scan with the model's ground state (4 spins and 7,008 couplings per cell, supercells of some thousands of spins): 11 min on 4 vCPUs (AMD EPYC).", "Together these used 7.6 vCPU-hours."]}}